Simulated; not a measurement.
{"film": "amorphous In–Ga–Zn oxide (In:Ga:Zn = 3:1:1)", "defect": "one added H", "method": "Plane-wave PAW DFT in VASP 6.6.1, with the potentials In_d, Ga_d_GW, Zn, O and H, at 450 eV, in a periodic amorphous cell of about 72 metal atoms, made self-consistent at the one k-point (¼, ¼, ¼). Each run begins with a rough one in PBEsol, which in a charged cell gives a BRMIX warning, as it starts from neutral atoms. Every run is a single point at a structure that r²SCAN relaxed in our DFT code, in a cell that a learned potential had quenched. A defect's structure is a minimum from a search about one site. It needn't be the lowest there, nor its charge the stable one. The cell has one defect for about 100 O, and a uniform background cancels any charge. Its O are matched to the perfect film's by the least movement, which also names any vacant site, and a distance from the defect is from the nearest of that site and its H. r²SCAN and LAK are meta-GGAs, and HSE06 is a screened hybrid. A shift is a core electron's binding energy, as XPS sees it, less its element's mean in the perfect cell. An initial-state shift has no hole, and is that of the depth of r²SCAN's 1s level, for the metals too. A shift with the hole comes from the cost in total energy of taking an electron from one atom's O 1s, In 3d, Ga 2p or Zn 2p shell and out of the cell, while the valence electrons relax, without spin, and the atoms and the other core electrons are held. That cost less the 1s level's depth is set against its mean over eight O, or two atoms of that metal, drawn at random from the perfect cell, and the difference is added to the initial-state shift. A defect's cell is aligned with the perfect one on the levels of the half of the atoms that lie furthest from the defect. The atoms described are any hydroxyl's O, the nearest metal to any H on metal and, where electrons are trapped, the nearby metal or pair of metals whose spheres gain most s electrons in r²SCAN. Beside an H, those must also match the metals that hold the electrons in our DFT code. If that leaves no O or no metal, the most changed one is added, which is that within 4 Å whose 1s level the defect moves most, up or down. In, Ga and Zn count as bonded to O within 2.65, 2.35 and 2.5 Å, and to H within 2.45, 2.2 and 2.25, and H to O within 1.3.", "film's_making": "The film is modelled by 8 cubic, periodic and stoichiometric cells of 168 atoms, with no surface and no hydrogen of their own. A learned potential cooled each from a melt, at 10 K/ps from 1,900 to 700 K, at no pressure. r²SCAN relaxed the cells to zero pressure, though a cube keeps a shear stress of about 1 GPa, and aged them: it put a vacancy (neutral, and +2) or a proton at each O, or a hydride beside each metal atom, relaxed, undid that and relaxed again, and kept any form that was over 0.04 eV lower with no O–O or metal–metal bond. A wider search can still find lower ones. A sputtered or ALD film isn't made so, and its structure may differ.", "known_errors": "An initial-state shift can have the wrong sign beside a defect: in our first 450 or so defects, r²SCAN's hole added 0.4 to 1.0 eV at a hydroxyl, and took 0.3 to 1.0 eV from a metal with trapped electrons, 0.2 ± 0.1 from a hydride's metal and 0.1 ± 0.2 from an O beside a vacancy. Beside a charged defect that was alone, with no free carriers, the shifts would be roughly 0.2 eV higher for each positive charge and lower for each negative one, which can be 100% of them, and that isn't added. The few drawn atoms leave the zero of the shifts with a hole unsure by about 0.04 eV, or 8% of a shift of 0.5 eV. In five defects' cells, a cutoff of 600 eV or four k-points moved r²SCAN's shifts by at most 0.01 eV, or 2% of their mean size. Between gases, such shifts were within about 5% of those of PySCF with all electrons, though each metal had only two or three gases. No larger cell was tried, and no second code has repeated a film.", "lab_check": "Against hydroxyls' measured O 1s shifts in eight crystalline hydroxides and oxyhydroxides, r²SCAN's were 14% (0.16 eV) off on average, mostly too small, which passes our bar of 25%. LAK's and HSE06's were 12% off. In amorphous InGaZnO₄, ZnGa₂O₄ and ZnAl₂O₄, seven separations of O 1s from a metal's line, less the same in that metal's own oxide, were 92% (0.23 eV) off in r²SCAN, which misses that bar, though the sources themselves scatter by 0.1 to 0.3 eV. The shifts of metal–metal bonds in GaSe and InSe had the right sign and were 33% too small, but are too few for a test. No shift at a vacancy or a hydride was checked.", "series": "XPS shifts: added H atoms in amorphous In–Ga–Zn oxide (In:Ga:Zn = 3:1:1)", "cell": {"name": "cell 6, site 158, from a search of the whole cell", "atoms_with_no_defect": "In42 Ga14 Zn14 O98", "side_Å": 13.04, "film's_density_g/cm³": 6.27}, "charge": "−1", "hydrogen_is": "a hydroxyl", "atoms_within_4_Å_of_the_defect_or_described_below,_by_their_numbers_in_this_cell,_xyz_in_Å": "H 168: 0.00 0.00 0.00; O 98: -0.32 0.69 0.61; O 129: 0.62 -1.40 -1.25; Ga 43: -0.80 -0.15 2.23; O 165: -0.33 1.62 -1.74; Ga 47: 0.60 2.32 -0.15; O 132: -0.65 -1.89 1.53; O 127: 2.18 1.53 0.45; In 17: 0.18 -0.34 -2.96; In 29: -0.70 -2.86 -0.54; Zn 61: 2.28 0.74 2.22; O 130: 0.78 -0.09 3.20; In 12: 2.70 -1.75 -0.95; O 158: 2.89 0.16 -1.90; O 72: 2.61 -2.03 1.08; O 80: -2.15 1.05 2.56; O 133: -2.42 -2.13 -1.66; O 104: 0.01 3.41 1.26; Zn 68: -3.58 -0.86 -0.62; Ga 53: 3.60 1.37 -0.65; In 25: -2.36 2.34 -2.11; In 16: 0.98 -3.12 2.30; In 33: 2.79 -3.94 4.37", "about_this_form": ["Unlike most, this form came from a search of the whole cell, and its H lies within 3.5 Å of the site.", "Its H is bonded as at charge +1, and metals nearby trap the two further electrons. Except in Ga-rich films with no In, such forms nearly always lie over their site's form at +1 in HSE06, even with the Fermi level at the conduction edge.", "The film doesn't go back once this defect is undone, so its changes include a lasting rearrangement."], "atoms": [{"line": "O 1s of atom 98", "is": "a hydroxyl's O", "neighbours_(and_how_many_O_each_metal_has)": "Ga at 1.88 Å (4 O), Ga at 2.02 Å (5 O); H at 0.975 Å", "from_the_defect_Å": 0.97, "in_the_perfect_film": "Ga at 1.81 Å (4 O), Zn at 1.97 Å (4 O), In at 2.11 Å (5 O)", "moved_from_there_Å": 2.88, "initial-state_shift_in_r²SCAN_eV": 0.18, "of_which_the_change_from_the_perfect_film_eV": -0.14, "shift_with_the_hole_eV": {"r²SCAN": 1.18, "LAK": 1.29, "HSE06": 1.17}}, {"line": "In 3d of atom 16", "is": "a metal with a share of the trapped electrons", "neighbours": "O at 2.17, 2.18, 2.30 and 2.35 Å; nearest metal In at 2.87 Å", "from_the_defect_Å": 4.0, "in_the_perfect_film": "O at 2.00, 2.10, 2.12, 2.19 and 2.23 Å; nearest metal In at 3.14 Å", "moved_from_there_Å": 0.41, "s_electrons_gained_in_r²SCAN": 0.16, "initial-state_shift_in_r²SCAN_eV": 0.49, "of_which_the_change_from_the_perfect_film_eV": 0.17, "shift_with_the_hole_eV": {"r²SCAN": -0.09, "LAK": -0.08, "HSE06": -0.12}}, {"line": "In 3d of atom 33", "is": "a metal with a share of the trapped electrons", "neighbours": "O at 2.15, 2.17, 2.20, 2.21 and 2.39 Å; nearest metal In at 2.87 Å", "from_the_defect_Å": 6.51, "in_the_perfect_film": "O at 2.10, 2.12, 2.12, 2.15, 2.17 and 2.34 Å; nearest metal In at 2.91 Å", "moved_from_there_Å": 0.4, "s_electrons_gained_in_r²SCAN": 0.05, "initial-state_shift_in_r²SCAN_eV": 0.11, "of_which_the_change_from_the_perfect_film_eV": 0.55, "shift_with_the_hole_eV": {"r²SCAN": -0.32, "LAK": -0.37, "HSE06": -0.37}}], "other_atoms_within_4_Å": {"columns": "the atom (and its neighbours), its distance from the defect in Å, its initial-state shift in r²SCAN, and the change in that from the perfect film, in eV", "rows": ["O 129 (In3) 1.97 0.33 0.10", "Ga 43 (4 O) 2.38 0.14 -0.22", "O 165 (In3Ga, was In2Ga) 2.40 0.22 0.00", "Ga 47 (5 O, was 4 O) 2.40 0.15 -0.02", "O 132 (In3Ga) 2.51 0.28 -0.16", "O 127 (Ga2Zn) 2.70 -0.07 -0.37", "In 17 (5 O, was 4 O) 2.99 0.08 0.15", "In 29 (6 O) 2.99 -0.07 -0.13", "Zn 61 (4 O) 3.27 -0.13 -0.06", "O 130 (InGaZn, was In3Ga) 3.30 0.47 0.33", "In 12 (5 O) 3.36 0.36 0.18", "O 158 (In2Ga) 3.46 0.19 -0.03", "O 72 (In2Ga) 3.48 0.28 0.13", "O 80 (In2Ga) 3.50 -0.06 -0.27", "O 133 (InZn3) 3.63 0.38 -0.17", "O 104 (InGa2) 3.64 0.13 -0.07", "Zn 68 (4 O) 3.73 -0.09 0.02", "Ga 53 (4 O) 3.91 -0.34 -0.16", "In 25 (6 O) 3.94 0.32 0.15"]}, "initial-state_shifts_in_r²SCAN_of_the_cell's_97_O_other_than_a_hydroxyl's": {"mean_change_from_the_perfect_film_of_the_10_within_4_Å_eV": -0.05, "greatest_eV": {"here": 0.87, "at_the_same_sites_in_the_perfect_film": 0.77}, "number_over_+0.8_eV": {"here": 1, "at_the_same_sites_in_the_perfect_film": 0}}, "rough_addition_to_the_shifts_beside_the_defect_if_it_were_alone,_with_no_background_or_free_carriers,_as_a_point_charge_in_the_film's_calculated_static_permittivity_eV": -0.19, "mean_seconds_for_one_hole_on_16_vCPUs,_with_the_last_two_starting_from_r²SCAN's_orbitals": {"the start in PBEsol": 273, "r²SCAN": 417, "LAK": 629, "HSE06": 2184}, "run_times": ["r²SCAN ground state, with core levels and field gradients, in VASP, 2 runs (168 to 169 atoms): 889 to 909 s each on 16 vCPUs (Intel Xeon).", "single points with a core hole in r²SCAN, then LAK, then HSE06, in VASP, 3 runs (169 atoms): 2,714 to 4,053 s each on 16 vCPUs (AMD EPYC, Intel Xeon).", "LAK ground state, with core levels and field gradients, in VASP (169 atoms): 608 s on 16 vCPUs (AMD EPYC).", "HSE06 ground state, with core levels and field gradients, in VASP (169 atoms): 2,852 s on 16 vCPUs (AMD EPYC)."]}